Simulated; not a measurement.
{"formula": "Mn3Al5", "space_group": "Cmmm", "property": "magnetic moments under pressure", "method": {"name": "r²SCAN, from cells of slightly less and more volume with the shape and atoms relaxed, at 0 K", "program": "dft", "known_error": "In our tests of r²SCAN on three strongly magnetic metals, the net moment's fall with pressure was within 12% of the measured one in two of them, but three times too small in YFe₂, and in 29 crystals whose d ln m/d ln V was 1 or more, another meta-GGA found no magnetic order in half, and typically differed by a factor of two in the rest."}, "notes": ["r²SCAN can give V, Cr or Mn moments that are too large, or that the real metal lacks, and may then make it far too soft. In one test, on ten metals in which a third or more of the atoms were of those elements and had at least 1 μB, three bulk moduli were 24 to 43% below the measured ones, and the rest within 18%.", "The remaining notes are on the crystal's structure and ground state.", "r²SCAN can give a metal moments that are too large, or that the real one lacks, and can choose the wrong order.", "r²SCAN's large moments on Mn made several metals' volumes over 5% too large in our tests."], "caution": "The crystal's structure or ground state is in some doubt; see the notes after the results.", "values": {"log_moment_slope_with_log_volume": 1.12, "hydrostatic_bulk_modulus_GPa": 98.8}, "structure": {"cell": {"a": 7.626, "b": 7.74, "c": 3.835}, "sites": [["Mn", "2a", 0, 0, 0], ["Mn", "4j", 0, 0.2614, 0.5], ["Al", "2b", 0.5, 0, 0], ["Al", "4e", 0.25, 0.25, 0], ["Al", "4h", 0.2326, 0, 0.5]], "relaxed_in": "r²SCAN", "starting_structure": "a calculated one from the Alexandria database"}, "ground_state": {"method": "r²SCAN", "program": "dft", "energy_above_hull_meV_per_atom": 8, "magnetic_order": "antiferromagnetic"}, "notes_on_the_results": {"notes": ["With 2% less and more volume (steps of 0.02 in ln V), and the shape and atoms relaxed, in the same magnetic order, the pressure changes by +2.07 and −1.88 GPa, which is a bulk modulus of 98.8 GPa. Each 1% of volume changes a by 0.31%, b by 0.34% and c by 0.35%.", "The integral of the spin density's size, which is 1.31 μB per atom, changes by −2.25% when squeezed and by +2.23% when stretched, so d ln m/d ln V is 1.12.", "The remaining notes are on the crystal's structure and ground state.", "The crystal lies 8 meV per atom above another structure of this formula, one from Alexandria in space group I4/mmm."]}, "run_times": {"this_property": ["r²SCAN relaxation in a fixed cell, 6 runs (16 atoms, 400 k-points, spin-polarised): from 10 s (1 step) to 27 s (3 steps) on 16 vCPUs, summing to 2.0 min."]}}